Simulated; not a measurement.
{"formula": "Co2Ni3Cu", "space_group": "P4/mmm", "property": "magnetocrystalline anisotropy and orbital moments", "method": {"name": "r²SCAN with spin–orbit coupling, in the projected form, by second variation, summed by tetrahedra", "program": "dft", "known_error": "On 20 ferromagnetic metals in our tests, given their measured structures and orders, it had the measured easy direction for 16 and the anisotropy constant within a factor of two for 10, but another order can reverse its sign. r²SCAN has no unique form for spins that can tilt. On 60 random magnets with small cells, in the DFT code but with smearing, older PAW data and coarser k-meshes, the spin–orbit part in its multicollinear form, which we trust less, differed from the projected form's by a median of 21%, and had the other sign for 6. In the projected form, second variation came within 10% of self-consistent runs for 56 of the 58 of those that had both."}, "notes": ["The anisotropy field is 2K/M, the magnetic hardness is √(K/μ₀M²), and the bound on the energy product is for a coercivity as large as that field.", "The anisotropy is for 0 K, and includes the dipolar energy. We haven't tested the orbital moments against measurements.", "An element's sites are numbered as they come in the structure.", "The remaining notes are on the crystal's structure and ground state.", "r²SCAN puts the magnetic metals Cr, Fe and Co too low in energy beside many of their compounds, so one that has been made can seem unstable, most of all where that element is among its competing phases.", "r²SCAN can give a metal moments that are too large, or that the real one lacks, and can choose the wrong order."], "structure": {"cell": {"a": 2.462, "c": 10.606}, "sites": [["Co", "2g", 0, 0, 0.1678], ["Ni", "1c", 0.5, 0.5, 0], ["Ni", "2h", 0.5, 0.5, 0.3295], ["Cu", "1b", 0, 0, 0.5]], "relaxed_in": "r²SCAN", "starting_structure": "a calculated one from the Alexandria database"}, "values": {"anisotropy_constant_MJ_per_m3": 0.18, "anisotropy_energy_meV_per_magnetic_atom": 0.014, "easy_axis": "c", "direction_is_clear_of_the_k_point_error": true, "anisotropy_field_T": 0.43, "magnetic_hardness_parameter": 0.45, "bound_on_the_energy_product_kJ_per_m3": 210, "spin_magnetisation_T": 1.04, "orbital_moments_μB": {"spins along c": {"Co": 0.083, "Ni1": 0.048, "Ni2": 0.043}, "spins along a": {"Co": 0.078, "Ni1": 0.045, "Ni2": 0.04}}}, "ground_state": {"method": "r²SCAN", "program": "dft", "energy_above_hull_meV_per_atom": 30, "magnetic_order": "ferromagnetic"}, "notes_on_the_results": {"notes": ["Spin–orbit coupling is added to the collinear state by second variation. In r²SCAN the spin moments within atomic spheres are Co 2.02, Ni1 0.82, Ni2 0.67 μB. The magnetic atoms are taken to be those of Co, Ni1 and Ni2.", "The easy axis is c. Spins at right angles to it, along a, cost 0.0143 meV per magnetic atom more, so K = 0.179 MJ/m³, to within about 0.040 from the k-points and how they are summed.", "In meV per magnetic atom, the energy along a less that along c is made of +0.0259 from spin–orbit coupling in second variation with smearing, +0.0029 from removing the smearing and −0.0145 from the dipolar fields between the atoms (without a sample's shape). Half the change in each element's spin–orbit energy is Co +0.0209, Ni +0.0000, Cu +0.0048. That splits what two elements cause together equally between them, and would add up to the first part if second order were exact.", "Orbital moments are means over a site's atoms, projected on orthogonalised (Löwdin) atomic orbitals, in second variation, and positive where parallel to the atom's spin.", "The dipolar part is summed over the spin density of the run without spin–orbit coupling. It leaves out each atom's field on itself, taking an atom to be all the points that lie nearest to it. With touching spheres as the atoms, it would be −0.0144 meV per magnetic atom, in place of −0.0145.", "In its projected form, r²SCAN sees the spin density only along the direction that is being tested, so a tilt of the spins away from that direction has no exchange field.", "The finest k-mesh has 5,184 points. The directions' energies are summed on it by tetrahedra, which have no smearing but converge more slowly with the k-mesh. The density, the spin and orbital moments and the elements' shares have a Gaussian smearing of 0.1 eV. The PAW data and the cutoff, of 561 eV, are the defaults of the DFT code."]}, "run_times": {"this_property": ["r²SCAN single point (6 atoms, 648 k-points, spin-polarised): 27 s on 4 vCPUs (Intel Xeon).", "NumPy and SciPy, dipolar sum over the spin density: 3 s on 4 vCPUs (Intel Xeon).", "r²SCAN single point with force-theorem magnetic anisotropy, continued from the converged state (6 atoms, 648 k-points, 5,184-point k-mesh for the non-self-consistent bands, spin-polarised): 4.7 min on 4 vCPUs (Intel Xeon).", "Together these used 21 vCPU-minutes."]}}